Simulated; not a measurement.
{"formula": "BaAl2Ti2O8", "space_group": "P-3", "property": "refractive index and optical absorption", "method": {"name": "r²SCAN by independent particles, moved to HSE06's gap, without excitons, local fields, phonons or spin–orbit coupling", "program": "dft", "known_error": "In our tests on 54 crystals with direct gaps over 1.2 eV, it missed the refractive index measured below the gap by 3% on average, while Abbe numbers were about a quarter too high, and absorption near the edge was often only half the measured."}, "notes": ["The onsets share the error of HSE06's gap. In our tests on 35 oxides of early transition metals to which it gave over 4 eV, HSE06's gap was always wider than the measured one, mostly an edge of absorption, by 1.0 eV on average.", "The remaining notes are on the crystal's structure and ground state.", "In a wide-gap oxide of Ti, V, Nb, Ta, Mo or W, the gap in r²SCAN is typically 0 to 15% below the measured edge of absorption, by our tests."], "values": {"refractive_index_at_long_wavelengths": 1.7, "electronic_permittivity": 2.9, "refractive_index_at_589_nm": 1.73, "refractive_index_at_589_nm_by_polarisation": {"across c": 1.72, "along c": 1.75}, "birefringence_at_long_wavelengths": 0.035, "birefringence_at_589_nm": 0.038, "abbe_number": 42, "onset_of_direct_absorption_at_1_per_μm_eV": 6.63, "onset_above_band_gap_eV": 0.07, "onset_of_direct_absorption_at_10_per_μm_eV": 6.72, "direct_absorption_at_589_nm_per_μm": 0, "efficiency_of_an_ideal_solar_cell_0.5_μm_thick_by_direct_absorption_percent": 0.0}, "structure": {"cell": {"a": 5.543, "c": 7.996}, "sites": [["Ba", "1a", 0, 0, 0], ["Al", "2d", "1/3", "2/3", 0.2791], ["Ti", "2d", "1/3", "2/3", 0.716], ["O", "2d", "1/3", "2/3", 0.4961], ["O", "6g", 0.0062, 0.4122, 0.2012]], "relaxed_in": "r²SCAN", "starting_structure": "a calculated one, made by putting other elements into a structure from the Materials Project or the Crystallography Open Database and relaxing it with the learned potential PET-OMat"}, "ground_state": {"method": "r²SCAN", "program": "dft", "energy_above_hull_meV_per_atom": 60, "magnetic_order": "none"}, "notes_on_the_results": {"notes": ["Every transition is moved up by 1.30 eV, which makes the least direct gap 6.59 eV, as in HSE06. The band gap in HSE06 is 6.57 eV, and without phonons nothing is absorbed between the two.", "The transition across r²SCAN's least direct gap, at L, is forbidden or nearly so: its Kane energy 2|p|²/m is under 0.01 eV. The first transition at that point whose mean Kane energy is 1 eV or more lies 0.28 eV higher.", "The polarisations' onsets lie close together: their spread, from where one reaches 1 per μm to where all do, is 0.01 eV.", "Up to 14 eV, the mean ε₂, smoothed, has 5 peaks, of which the lowest in energy and the most prominent are 3.8 at 7.0 eV, 4.2 at 8.2 eV, 5.1 at 9.5 eV and 3.5 at 10.7 eV."]}, "run_times": {"this_property": ["HSE06 single point (13 atoms, 24 k-points): 8 s on 16 vCPUs (AMD EPYC).", "r²SCAN single point with independent-particle optics, 2 runs (13 atoms, 81 k-points): 11 s (1 k-point for the optics, 42 empty bands) and 3.3 min (59 empty bands) on 4 vCPUs (AMD EPYC).", "Together these used 16 vCPU-minutes."]}}